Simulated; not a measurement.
{"formula": "ZnScVO4", "space_group": "C2/m", "property": "effective masses", "method": {"name": "r²SCAN+U without spin–orbit coupling or phonons, as the bare bands' conductivity masses, averaged over each edge's carriers at 300 K", "program": "The DFT code and BoltzTraP2 26.3.1"}, "notes": ["A carrier's mass is the harmonic mean over directions.", "The distance to the next band is the least at one k-point, among the states within 0.1 eV of the edge.", "The moments are held in their order, which a real crystal may have lost at 300 K. Another order, even of nearly the same energy, can halve or double a heavy mass.", "These masses can depend strongly on the U, and with the same U two codes differed by a quarter in one of our tests. Real carriers in such a crystal may hop as small polarons, which are left out.", "The remaining notes are on the crystal's structure and ground state.", "In our tests on oxides, the gap in r²SCAN with a U missed measured ones by 0.5 eV on average, and was about as often too wide as too narrow.", "r²SCAN+U can choose the wrong magnetic order, or give one to a crystal that really has none.", "With a U, an order of the d orbitals can distort a crystal far more than it really does."], "caution": "Some of these results are doubtful; see the notes after them.", "values": {"electron_mass_mₑ": 2.3, "electron_masses_by_direction_mₑ": {"at 25° from [101]": 1.8, "along b": 2.0, "at 10° from [10−1]": 4.0}, "electron_density_of_states_mass_mₑ": 2.1, "effective_density_of_conduction_states_at_300_K_per_cm3": 7.6e+19, "distance_to_the_next_conduction_band_of_its_spin_eV": 0.03, "hole_mass_mₑ": 6.8, "hole_masses_by_direction_mₑ": {"at 22° from [101]": 4.0, "at 13° from [10−1]": 9.9, "along b": 12}, "hole_density_of_states_mass_mₑ": 7.8, "effective_density_of_valence_states_at_300_K_per_cm3": 5.5e+20, "distance_to_the_next_valence_band_of_its_spin_eV": 0.0}, "structure": {"cell": {"a": 10.495, "b": 5.975, "c": 6.16, "beta": 125.52}, "sites": [["Zn", "4i", 0.3753, 0, 0.6229], ["Sc", "2a", 0, 0, 0], ["Sc", "2c", 0, 0, 0.5], ["V", "4e", 0.25, 0.25, 0], ["O", "4i", 0.2441, 0, 0.2268], ["O", "4i", 0.2455, 0, 0.7694], ["O", "8j", 0.0157, 0.2362, 0.7647]], "relaxed_in": "r²SCAN+U (U = 1 eV on V)", "starting_structure": "a calculated one from the Alexandria database"}, "ground_state": {"method": "r²SCAN+U", "program": "dft", "energy_above_hull_meV_per_atom": 30, "magnetic_order": "antiferromagnetic"}, "notes_on_the_results": {"notes": ["The gap of these bands, 1.20 eV, is well under HSE06's, 2.61, but HSE06 can overstate the gaps of such compounds, so either may be the nearer.", "The magnetic cell is twice as large as the crystal's primitive cell. That folds the bands, so the next band can be the same one, brought from another wavevector.", "The remaining notes are on the crystal's structure and ground state.", "The crystal's structure is within 0.1 Å of space group Imma.", "The crystal's relaxation began in space group Imma with 14 atoms in the primitive cell, and didn't keep that symmetry."], "on_the_method": {"known_error": "We have no test on magnets or on bands as narrow as its holes', whose masses depend strongly on the functional and the U, and whose real carriers often hop as small polarons."}}, "run_times": {"this_property": ["r²SCAN+U single point with band energies, 5 runs (28 atoms, 144 k-points, spin-polarised): from 34 s (bands at 57 k-points) to 97 s (bands at 320 k-points) on 16 vCPUs (AMD EPYC), summing to 5.9 min.", "BoltzTraP2, band interpolation and Boltzmann transport (28 atoms, 12 bands, 356 irreducible k-points): 9 s on 4 vCPUs (AMD EPYC).", "Together these used 94 vCPU-minutes."]}}